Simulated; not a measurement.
{"formula": "Fe2OF3", "space_group": "Pmn2_1", "property": "magnetic ground state among collinear orders", "method": {"name": "r²SCAN+U (U = 2.5 eV on Fe)", "program": "dft", "known_error": "On oxides and halides with a U in our tests, it told rightly whether a magnet has a net moment or is an antiferromagnet in 158 of 184, missed measured ordered moments by 0.3 μB on average, and gave an order to 10 of 11 that really have none. Its competing phases and elements may have used any of our builds. Put on one zero, their energies agreed within 0.13 meV per atom in nine of ten, but about one magnetic run in fifty ended in another state."}, "notes": ["The moments are spins alone, and a site's is that within a sphere whose radius is about 0.4 of its atom's shortest bond.", "A label such as Fe1 counts that element's sites, in the structure's order.", "In our tests on five chlorides and bromides, the gap in r²SCAN with a U was up to 1.5 eV too narrow. We have tested no fluoride, whose gap may be several eV too narrow."], "caution": "Some of these results are doubtful; see the notes after them.", "values": {"magnetic_order": "antiferromagnetic", "kind_of_order_is_decided_in_this_method": true, "net_moment_μB_per_formula_unit": 0.0, "site_moments_μB": {"Fe1": [3.41, -3.41], "Fe2": [3.85, -3.85], "F1": [0.05, -0.05], "F2": [0.07, -0.07], "F3": [0.03, -0.03]}, "list_of_orders": [{"order": "spins opposed in all of the Fe1–Fe1 pairs at 3.12 Å, half of the Fe1–Fe2 pairs at 3.76 Å, half of the Fe1–Fe1 pairs at 3.76 Å, half of the Fe2–Fe2 pairs at 3.88 Å, none of the Fe1–Fe2 pairs at 4.67 Å, none of the Fe1–Fe1 pairs at 4.77 Å and all of the Fe1–Fe2 pairs at 4.84 Å", "energy_meV_per_magnetic_atom": -102}, {"order": "spins opposed in all of the Fe1–Fe1 pairs at 3.12 Å, half of the Fe1–Fe2 pairs at 3.76 Å, half of the Fe1–Fe1 pairs at 3.76 Å, half of the Fe2–Fe2 pairs at 3.88 Å, all of the Fe1–Fe2 pairs at 4.67 Å, none of the Fe1–Fe1 pairs at 4.77 Å and all of the Fe1–Fe2 pairs at 4.84 Å", "energy_meV_per_magnetic_atom": -102}, {"order": "spins opposed in all of the Fe1–Fe1 pairs at 3.12 Å, half of the Fe1–Fe2 pairs at 3.76 Å, half of the Fe1–Fe1 pairs at 3.76 Å, half of the Fe2–Fe2 pairs at 3.88 Å, none of the Fe1–Fe2 pairs at 4.67 Å, all of the Fe1–Fe1 pairs at 4.77 Å and none of the Fe1–Fe2 pairs at 4.84 Å", "energy_meV_per_magnetic_atom": -102}, {"order": "the ground state's order (spins opposed in all of the Fe1–Fe1 pairs at 3.12 Å, half of the Fe1–Fe2 pairs at 3.76 Å, half of the Fe1–Fe1 pairs at 3.76 Å, half of the Fe2–Fe2 pairs at 3.88 Å, none of the Fe1–Fe2 pairs at 4.67 Å, all of the Fe1–Fe1 pairs at 4.77 Å and all of the Fe1–Fe2 pairs at 4.84 Å)", "energy_meV_per_magnetic_atom": -101}, {"order": "parallel spins", "energy_meV_per_magnetic_atom": 0}]}, "structure": {"cell": {"a": 3.117, "b": 9.453, "c": 4.742}, "sites": [["Fe", "2a", 0, 0.1307, 0], ["Fe", "2a", 0, 0.6403, 0.0568], ["O", "2a", 0, 0.2819, 0.7113], ["F", "2a", 0, 0.4742, 0.3235], ["F", "2a", 0, 0.7626, 0.7217], ["F", "2a", 0, 0.9841, 0.3059]], "relaxed_in": "r²SCAN+U (U = 2.5 eV on Fe)", "starting_structure": "a calculated one from the Alexandria database"}, "ground_state": {"method": "r²SCAN+U", "program": "dft", "energy_above_hull_meV_per_atom": 32}, "notes_on_the_results": {"notes": ["By their coarse meshes of k-points, the list's energies can be several meV off.", "Spins are opposed in all of the Fe1–Fe1 pairs at 3.12 Å and in all of the Fe2–Fe2 pairs at 3.12 Å.", "This is the lowest state found from 19 collinear starts. The list's distances and energies, per Fe, are from rougher runs with fewer k-points, on the structure relaxed from parallel spins. With the two compared states relaxed and with the full k-points, this state lies 110 meV per Fe below parallel spins. The order that is lowest in the list ends 0.2 meV per Fe above this one. The list leaves out further states, from −102 up.", "In its magnetic order, a distortion strains the crystal by up to 0.5% and shifts atoms by up to 0.04 Å, which is averaged out in the structure that is given. Before that averaging, Fe2 has 2 O at 1.85 and 1.90 Å.", "The electrons with a U may settle in several states, and this is the lowest that a search found in this cell."]}}